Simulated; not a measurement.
{"formula": "NaSrP", "space_group": "P-62m", "property": "piezoelectric response", "method": {"name": "r²SCAN+rVV10, from the Berry phases and stresses of strained cells, the Born charges and the vibrations at Γ, at 0 K, with the response to a field in r²SCAN", "program": "dft", "known_error": "In our tests of r²SCAN on three crystals like wurtzite, d₃₃ was 2 to 20% from the measured one, and a soft crystal's coefficients, or those whose electrons' and atoms' parts largely cancel, can be much further off."}, "notes": ["The coefficients are the independent ones of one domain, in Voigt's notation, with x along a and y in the plane of a and b. e is for a held strain, and d for a free crystal. Both change sign in the inverted crystal.", "The remaining notes are on the crystal's structure and ground state.", "The gap in r²SCAN+rVV10 is typically 20 to 30% too narrow, by our tests."], "structure": {"cell": {"a": 7.631, "c": 4.47}, "sites": [["Na", "3f", 0.2417, 0, 0], ["Sr", "3g", 0.5848, 0, 0.5], ["P", "1b", 0, 0, 0.5], ["P", "2c", "1/3", "2/3", 0]], "relaxed_in": "r²SCAN+rVV10", "starting_structure": "a calculated one from the Materials Project"}, "values": {"largest_longitudinal_e_C_per_m2": 0.13, "largest_longitudinal_d_pC_per_N": 2.3, "largest_shear_d_pC_per_N": 4.6, "size_of_hydrostatic_d_pC_per_N": 0.0, "largest_longitudinal_g_mV_m_per_N": 17.0, "largest_thickness_coupling_k2_percent": 0.2, "largest_shear_thickness_coupling_k2_percent": 0.5, "largest_clamped_film_e31f_C_per_m2": 0.17, "largest_harvesting_figure_GPa": 0.21, "e_C_per_m2": {"e11": -0.13}, "d_pC_per_N": {"d11": -2.3}, "elastic_constants_GPa": {"C11": 79.5, "C12": 20.5, "C13": 21.9, "C33": 95.1, "C44": 35.2}}, "ground_state": {"method": "r²SCAN+rVV10", "program": "dft", "energy_above_hull_meV_per_atom": 0, "magnetic_order": "none"}, "notes_on_the_results": {"notes": ["The longitudinal e is largest in size along a, at −0.13 C/m². Of that, −0.14 comes from the electrons with the atoms held, and +0.01 from the atoms' shifts.", "A plate's most nearly longitudinal thickness vibration has a coupling k² of up to 0.2%, with the plate's normal along a. Along it, the static permittivity with the cell held is 15.1, and the stiffness against stretching is 79 GPa. A shear thickness vibration's k² is up to 0.5%, with the normal along the lattice's [1 −1 0]. Its motion is along (x, y, z) = (0.50, 0.87, 0.00), with an e of 0.13 C/m² in size and a stiffness at zero field of 29.5 GPa. The static permittivity along that normal is 15.1.", "In a film that its substrate holds in the plane, the transverse coefficient e₃₁,f, which is the charge on its faces for a stretch in the plane, is up to 0.17 C/m² in size, with the film's normal along a. With that normal, e₃₁,f is +0.17 C/m² for a stretch along (x, y, z) = (0.00, 1.00, 0.00), against +0.04 for one across that. Of the +0.17, +0.18 comes from the electrons with the atoms held, and −0.01 from the atoms' shifts. The harvesting figure e₃₁,f²/ε is up to 0.21 GPa, with the normal along a, where the film's relative permittivity is 15.2.", "In size, the largest longitudinal d is 2.3 pC/N, along a. The largest voltage coefficient g of a plate with electrodes on its faces, which is d over the free crystal's permittivity, both along its normal, is 17.0 mV m/N, along a. The largest shear coefficient of any cut is 4.6 pC/N in size, with the field along the lattice's [1 −1 0], and the shear in a plane that contains the field. The crystal isn't polar, so an equal pressure on all sides gives no polarisation."]}, "run_times": {"this_property": ["r²SCAN+rVV10 finite-difference Γ-point phonons with their ground state (9 atoms, 96 k-points): 44 s on 16 vCPUs (AMD EPYC).", "r²SCAN DFPT permittivity and Born charges with their ground state (9 atoms, 96 k-points, 225-point k-mesh for the density and further k-points of its own for the field's response): 23 s on 16 vCPUs (AMD EPYC).", "r²SCAN+rVV10 single point with Berry-phase polarisation, 3 runs (9 atoms, 200 k-points): 16 to 18 s each on 4 vCPUs (AMD EPYC), summing to 51 s.", "r²SCAN+rVV10 single point with Berry-phase polarisation, 2 runs (9 atoms, 200 k-points): 9 to 12 s each on 16 vCPUs (AMD EPYC).", "Together these used 27 vCPU-minutes."]}}